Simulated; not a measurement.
{"formula": "Mg3Ag2Au2", "space_group": "C2/m", "property": "relaxed structure and formation energy", "method": {"name": "r²SCAN", "program": "dft", "known_error": "On alloys and other crystals with few anions or none in our tests, it missed measured formation enthalpies by 0.05 eV per atom and volumes by 1.5% on average. Its competing phases and elements may have used any of our builds. Put on one zero, their energies agreed within 0.13 meV per atom in nine of ten, but about one magnetic run in fifty ended in another state."}, "notes": ["A learned potential took the relaxation's first steps, and DFT finished it. No distortion of lower symmetry was looked for, except any that an order of spins or orbitals brings, so the crystal may be unstable against one.", "The values with spin–orbit coupling rest on a further run, with no atom moved. All the others leave it out.", "The hull is built from a list of measured and predicted phases of these elements, in the same method. Most of those were relaxed by a learned potential and then loosely by DFT, which in a few left the potential's cell as it was.", "In our tests the cohesive energies of 22 transition metals missed by 0.4 eV per atom on average, and a compound carries its elements' errors in proportion.", "The states at the Fermi level are averaged over about 0.1 eV.", "A label such as Mg1 counts that element's sites, in the structure's order.", "The formation energy is relative to hcp Mg, fcc Ag and fcc Au.", "Our list of phases has no other structure of this formula, so none was compared."], "values": {"formation_energy_eV_per_atom": -0.383, "energy_above_hull_meV_per_atom": 40, "cohesive_energy_eV_per_atom": 2.91, "band_gap_eV": 0.0, "states_at_fermi_level_per_eV_per_atom": 0.27, "unenhanced_sommerfeld_coefficient_mJ_per_K2_per_mol_of_atoms": 0.65, "density_g_per_cm3": 9.14, "volume_Å3_per_atom": 17.71, "magnetic_order": "none", "formation_energy_with_spin_orbit_eV_per_atom": -0.389, "band_gap_with_spin_orbit_eV": 0.0, "states_at_fermi_level_with_spin_orbit_per_eV_per_atom": 0.28, "dimensions_of_bonding": 3, "is_polar": false, "nearest_neighbours_Å": {"Mg–Au": 2.78, "Ag–Ag": 2.82}, "neighbours": {"Mg1": "6 Au (4 at 2.84 and 2 at 2.85 Å), 2 Ag at 2.89 Å and 6 Mg (4 at 3.20 and 2 at 3.24 Å)", "Mg2": "4 Au (3 at 2.78 and 1 at 2.81 Å), 6 Ag (3 at 2.86 to 2.88 and 3 at 3.34 to 3.41 Å) and 4 Mg (1 at 3.14, 2 at 3.20 and 1 at 3.24 Å)", "Ag": "3 Ag (1 at 2.82 and 2 at 2.83 Å), 4 Au (1 at 2.86, 2 at 3.24 and 1 at 3.30 Å) and 7 Mg (4 at 2.86 to 2.89 and 3 at 3.34 to 3.41 Å)", "Au": "7 Mg at 2.78 to 2.85 Å and 4 Ag (1 at 2.86, 2 at 3.24 and 1 at 3.30 Å)"}, "shortest_distances_of_other_pairs_Å": {"Au–Au": 3.33}, "lowest_mixture_of_other_formulas": [{"formula": "Mg3AgAu2", "space_group": "P-3m1", "share_of_atoms": 0.6, "formation_energy_eV_per_atom": -0.493, "structure_is_from": "Alexandria"}, {"formula": "Mg3Ag13", "space_group": "P4mm", "share_of_atoms": 0.229, "formation_energy_eV_per_atom": -0.098, "structure_is_by_analogy": true}, {"formula": "MgAu", "space_group": "Pm-3m", "share_of_atoms": 0.171, "formation_energy_eV_per_atom": -0.61, "structure_is_from": "the Materials Project"}], "energy_above_that_mixture_meV_per_atom": 40}, "structure": {"cell": {"a": 8.018, "b": 4.579, "c": 7.228, "beta": 110.82}, "sites": [["Mg", "2a", 0, 0, 0], ["Mg", "4i", 0.4211, 0, 0.2676], ["Ag", "4i", 0.1422, 0, 0.4281], ["Au", "4i", 0.2852, 0, 0.8511]], "relaxed_in": "r²SCAN", "before_relaxation": {"source": "a calculated one from the Alexandria database", "space_group": "C2/m", "cell": {"a": 7.952, "b": 4.695, "c": 7.397, "beta": 112.66}, "sites": [["Mg", "2a", 0, 0, 0], ["Mg", "4i", 0.4246, 0, 0.2681], ["Ag", "4i", 0.1428, 0, 0.4257], ["Au", "4i", 0.2825, 0, 0.8515]]}}, "notes_on_the_results": {"notes": ["No lower state came from starting with parallel spins."]}, "run_times": {"relaxation_and_ground_state": ["The learned potential PET-MAD, first guess at the structure, which DFT may not use (7 atoms): 10 s on 4 vCPUs (AMD EPYC).", "r²SCAN single point, 4 runs (7 atoms): from 10 s (75 k-points, spin-polarised) to 19 s (256 k-points, spin-polarised, light settings) on 4 vCPUs (AMD EPYC), summing to 56 s.", "r²SCAN relaxation, 2 runs (7 atoms, 9 steps): 13 s (320 k-points) and 22 s (726 k-points) on 16 vCPUs (AMD EPYC).", "r²SCAN single point with band energies (7 atoms, 405 k-points, bands at 444 k-points): 7 s on 16 vCPUs (AMD EPYC).", "r²SCAN single point with density of states (7 atoms, 196 k-points, 1,568-point k-mesh for the density of states): 7 s on 16 vCPUs (Intel Xeon).", "r²SCAN+SOC single point with density of states (7 atoms, 196 k-points, 1,568-point k-mesh for the density of states): 44 s on 16 vCPUs (AMD EPYC).", "Together these used 29 vCPU-minutes."]}}